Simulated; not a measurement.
{"formula": "Hf6PtIn2", "space_group": "P-62m", "property": "optical response and colour of a metal", "method": {"name": "r²SCAN", "program": "dft", "known_error": "In our tests on 21 metals, its reflectance near 633 nm missed the measured one by 4 percentage points in the median, but by 19 to 28 in copper, TiN and AuAl₂, and in an earlier test by 38 in VN."}, "notes": ["The spectrum is that of independent particles, without local fields or spin–orbit coupling. The free electrons' damping isn't calculated, but taken as 0.1 eV. The transitions between bands are smeared by 0.1 eV, and their lifetimes, which would smooth peaks and dips, are left out.", "A reflectance is a flat surface's at normal incidence, and the colour is that of its mirror reflection in daylight. They and ε are means over polarisations. The film is free-standing and has that mean ε, and the sunlight is AM1.5G. The sphere is far smaller than the wavelength, and a value for a range is a mean over photon energy.", "The lowest plasmon is taken as the first energy at which ε₁ rises through zero with an ε₂ under 2, or under 5 if that zero is sharp. The strongest peak of energy loss can lie far higher. Over 8 eV ε₁ often grazes zero, so the plasmon can be many eV wide, and another zero could have counted. Its energy hasn't been tested against measurement."], "caution": "Some of these results are doubtful; see the notes after them.", "values": {"unscreened_plasma_energy_of_free_electrons_eV": 3.8, "least_unscreened_plasma_energy_over_polarisations_eV": 1.77, "polarisation_of_plasmon_and_onset": "along c", "lowest_plasmon_eV": 14.73, "interband_onset_eV": null, "reflectance_percent": {"450 nm": 50, "550 nm": 49, "633 nm": 50, "650 nm": 50}, "permittivity_at_633_nm": {"ε1": 4.2, "ε2": 20}, "interband_ε2": {"0.5 eV": 38, "0.75 eV": 32, "1 eV": 22, "1.25 eV": 19, "1.5 eV": 19, "2 eV": 19, "3 eV": 13, "5 eV": 10}, "colour_CIELAB": {"L*": 76, "a*": 0, "b*": 0, "C*": 0}, "sunlight_absorbed_by_an_opaque_piece_percent": 46, "daylight_through_a_10_nm_film_percent": 24, "width_of_hyperbolic_range_eV": 0.0, "absorption_of_a_small_sphere_in_water_um2_per_um3": {"400 to 700 nm": 15, "700 to 1350 nm": 5.8}, "mean_interband_ε2_from_800_to_2500_nm": 25}, "structure": {"cell": {"a": 8.076, "c": 3.411}, "sites": [["Hf", "3f", 0.3926, 0, 0], ["Hf", "3g", 0.7421, 0, 0.5], ["Pt", "1a", 0, 0, 0], ["In", "2d", "1/3", "2/3", 0.5]], "relaxed_in": "r²SCAN", "starting_structure": "a calculated one from the Alexandria database"}, "ground_state": {"method": "r²SCAN", "program": "dft", "energy_above_hull_meV_per_atom": 0, "magnetic_order": "none"}, "notes_on_the_results": {"notes": ["The free electrons' plasma energy is 3.80 eV (1.8 across c and 6.1 along c). The plasmon is given for light polarised along c, where the crystal conducts best. That polarisation's ε₁ first rises through zero at 1.85 eV, but with an ε₂ of 14 that is too damped to count as a plasmon. The lowest zero that is sharp, or has little loss, is the plasmon at 14.73 eV.", "Up to 8 eV, the mean ε₂ of the transitions between bands has a local peak of 11 at 4.9 eV. For light polarised along c, the ε₂ of the transitions between bands is already over 1 at 0.3 eV, the lowest energy that is looked at, so no onset is given. A clear window, in which it stays under 1 just above the plasmon, is looked for only where the plasmon lies under 5 eV.", "At 633 nm, depending on the polarisation, it reflects 52% across c and 47% along c, a contrast of 5 points.", "The absorption of a small sphere of it in water has no strong, clear peak between 0.5 and 5 eV, but rises to 46 μm² per μm³ by 5 eV. The sphere's plasmon needs ε₁ near −3.5 and a small ε₂.", "From 0.47 eV to 1.85 eV, ε₁ is negative for one polarisation and positive for another, and that is the widest of several such stretches. But to count as hyperbolic it has to be larger in size than ε₂ in both, and no such range is 0.05 eV wide. Within that stretch it comes nearest at 1.38 eV, where ε is 10 + 21i across c and −6.8 + 14i along c.", "Its free electrons move almost only along one direction. Such a metal often opens a gap by a Peierls distortion, which needs a larger cell or less symmetry than the relaxation allows."]}, "run_times": {"this_property": ["r²SCAN single point with independent-particle optics (9 atoms, 468 k-points, 194 bands, k·p interpolation between the k-points): 3.4 min on 4 vCPUs (AMD EPYC)."]}}